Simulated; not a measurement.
{"guest": "H", "face": "ZrSi₂(021)", "about": "H in place of Zr, from the face inwards. That bears on whether it gathers at the face of a growing film of ZrSi2, or is buried in it. The face was cut from the crystal with a = 3.70, b = 14.79, c = 3.67 Å, with Si outermost.", "method": "Plane-wave PAW DFT in VASP 6.6.1, with its usual datasets at 450 eV. rev-vdW-DF2 made the structures, from the proposals of the learned potential PET-MAD. RPBE, BEEF-vdW and r²SCAN+rVV10 are single points on those, with all lengths scaled to each one's own lattice. The face is an ideal one, in a small cell with no other defect, and energies are electronic unless they say otherwise. The slab is Zr16Si32, 12.2 Å thick with its lowest 16 atoms held, in a cell of 0.61 nm² by 25.7 Å. Its k-mesh is 3×3 for structures and 4×5 shifted for energies, which are extrapolated from a Gaussian smearing of 0.2 eV, and have a dipole correction. The slab's runs have no spin, and each state was tested for a magnet from one start in rev-vdW-DF2. Against rev-vdW-DF2's, lengths are +0.7% in RPBE, +0.0% in BEEF-vdW, -0.2% in r²SCAN+rVV10. The guest is counted from ½ H2, in the gas, and the atom that it replaces from solid Zr, which needn't be in equilibrium with this compound.", "search": "One Zr atom was replaced in each of 3 of its planes. At each site, PET-MAD relaxed 32 starts up to 1.5 Å off the site, and DFT the lowest one or two that stayed within 2.4 Å of it and left the other atoms on theirs. Any structure in which whole planes of the film had slid was set aside, even if lower, since these values are for the unfaulted film. The guest may be lower between the atoms, on top of the face, or where a neighbour has filled the site, none of which is sought here, and nor is any barrier.", "known_errors": ["Our check against measurements, mostly quoted ones, had only lone atoms in pure metals, with no halogen and only two on a lattice site. It added the interstitials' zero-point energies. For the deepest H's energy against the enthalpy of solution in the bulk, in 14 cases (H), rev-vdW-DF2 was off by a mean 0.11 eV (24% of their mean size), and by 21% in the changes between them, which met our mark. The first figure is 42% in RPBE, 52% in BEEF-vdW and 23% in r²SCAN+rVV10. For the face's state against the deepest, beside the enthalpy of segregation, in 15 cases (C, S, Si and H), rev-vdW-DF2 was off by a mean 0.29 eV (23% of their mean size), and by 56% in the changes between them, which missed our mark. The first figure is 25% in RPBE, 25% in BEEF-vdW and 30% in r²SCAN+rVV10. Those on a lattice site were off by 0.70 eV (50%) and 0.75 eV (79%), against measurements that we had marked beforehand as weak.", "In random samples, the differences between a case's states and tops moved by a mean 0.01 eV (1% of their mean size) and at most 0.10 eV, in 174 cases, with two more k-points each way in rev-vdW-DF2. Lone atoms' formation energies then moved by a mean 0.01 eV (1% of their mean size) and at most 0.14 eV, in 171 cases. The Bader charges' grid wasn't tested.", "Our DFT code, a second code with its own datasets, differed on the energies between states and tops by a mean 0.02 eV (1% of their mean size) and at most 0.14 eV, in 122 cases, and in r²SCAN+rVV10 by a mean 0.02 eV (1% of their mean size) and at most 0.15 eV, in 122 cases. It didn't repeat the formation energies.", "On lattice sites, a larger slab moved those differences in rev-vdW-DF2 by a mean 0.11 eV (13% of their mean size) and at most 0.53 eV, in 18 cases, and the formation energies by a mean 0.09 eV (5% of their mean size) and at most 0.59 eV, in 20 cases.", "Between the atoms, a larger slab moved those differences in rev-vdW-DF2 by a mean 0.08 eV (4% of their mean size) and at most 0.37 eV, in 9 cases, and the formation energies by a mean 0.05 eV (4% of their mean size) and at most 0.20 eV, in 9 cases.", "With three times the starts, on the same potential, 1 of 119 states and 1 of 15 tops were new or over 0.05 eV lower."], "sites": [{"site_under_the_outermost_atoms_Å": 1.1, "the_guest_lies": "at the side of the vacancy, whose own cost these energies include", "formation_energy_eV": {"rev-vdW-DF2": 3.94, "RPBE": 4.02, "BEEF-vdW": 4.08, "r²SCAN+rVV10": 4.32, "range": "0.38 eV, 9% of their mean size", "signs": "agree"}, "energy_over_that_at_4.6_Å_eV": {"rev-vdW-DF2": -0.53, "RPBE": -0.42, "BEEF-vdW": -0.57, "r²SCAN+rVV10": -0.42, "range": "0.15 eV, 31% of their mean size", "signs": "agree"}, "in_rev-vdW-DF2": {"move_off_the_site_Å": 1.81, "height_over_the_clean_face's_outermost_atoms_Å": -1.17, "nearest_neighbours_Å": {"Si": [1.6]}, "bader_charge_e": -0.56, "largest_move_of_a_film_atom_Å": 0.21, "it_and_its_neighbours_Å": "H 0.00 0.00 -1.17; Si -1.41 -0.10 -1.92"}}, {"site_under_the_outermost_atoms_Å": 4.3, "the_guest_lies": "at the side of the vacancy, whose own cost these energies include", "formation_energy_eV": {"rev-vdW-DF2": 4.59, "RPBE": 4.56, "BEEF-vdW": 4.78, "r²SCAN+rVV10": 4.88, "range": "0.32 eV, 7% of their mean size", "signs": "agree"}, "energy_over_that_at_4.6_Å_eV": {"rev-vdW-DF2": 0.12, "RPBE": 0.12, "BEEF-vdW": 0.13, "r²SCAN+rVV10": 0.13, "range": "0.01 eV, 8% of their mean size", "signs": "agree"}, "in_rev-vdW-DF2": {"move_off_the_site_Å": 1.9, "height_over_the_clean_face's_outermost_atoms_Å": -3.0, "nearest_neighbours_Å": {"Si": [1.79, 1.82], "Zr": [2.0]}, "bader_charge_e": -0.49, "largest_move_of_a_film_atom_Å": 0.22, "it_and_its_neighbours_Å": "H 0.00 0.00 -3.00; Si -1.62 0.23 -3.73; Si 1.42 -0.95 -2.39; Zr -0.51 0.45 -1.12"}}, {"site_under_the_outermost_atoms_Å": 4.6, "the_guest_lies": "at the side of the vacancy, whose own cost these energies include", "formation_energy_eV": {"rev-vdW-DF2": 4.47, "RPBE": 4.45, "BEEF-vdW": 4.65, "r²SCAN+rVV10": 4.75, "range": "0.30 eV, 7% of their mean size", "signs": "agree"}, "in_rev-vdW-DF2": {"move_off_the_site_Å": 1.87, "height_over_the_clean_face's_outermost_atoms_Å": -4.05, "nearest_neighbours_Å": {"Si": [1.61]}, "bader_charge_e": -0.57, "largest_move_of_a_film_atom_Å": 0.21, "it_and_its_neighbours_Å": "H 0.00 0.00 -4.05; Si 1.55 0.22 -3.66"}}], "doubts": ["Some of these results are doubtful; see the notes after them."], "notes_on_the_results": {"doubts": ["The state at 1.1 Å isn't the lowest that was found. A structure with the guest over 2.4 Å from the site lies 0.90 eV lower, in rev-vdW-DF2 on the structures' mesh, and such structures weren't sought for themselves."]}, "run_times": ["rev-vdW-DF2 single points on a crystal at several volumes in VASP, 2 runs (2 to 6 atoms): 289 to 877 s each on 16 vCPUs (AMD EPYC, Intel Xeon).", "RPBE single points on a crystal at several volumes in VASP, 2 runs (2 to 6 atoms): 52 to 248 s each on 16 vCPUs (Intel Xeon).", "BEEF-vdW single points on a crystal at several volumes in VASP, 2 runs (2 to 6 atoms): 356 to 932 s each on 16 vCPUs (Intel Xeon).", "r²SCAN+rVV10 single points on a crystal at several volumes in VASP, 2 runs (2 to 6 atoms): 272 to 2,069 s each on 16 vCPUs (AMD EPYC).", "a search with the learned potential PET-MAD, 4 runs (48 atoms): 36 to 62 s each on 16 vCPUs (AMD EPYC, Intel Xeon).", "rev-vdW-DF2 relaxation of a slab in VASP, with the learned potential PET-MAD choosing the steps, 9 runs (48 atoms): 292 to 682 s each on 16 vCPUs (AMD EPYC, Intel Xeon).", "rev-vdW-DF2 single point on a slab in VASP, with Bader's charges by critic2, 6 runs (48 atoms): 290 to 547 s each on 16 vCPUs (AMD EPYC, Intel Xeon).", "RPBE, BEEF-vdW and r²SCAN+rVV10 single points on a slab in VASP, 4 runs (48 atoms): 1,363 to 2,522 s each on 16 vCPUs (AMD EPYC).", "rev-vdW-DF2 test for spin in VASP, 4 runs (48 atoms): 649 to 1,193 s each on 16 vCPUs (AMD EPYC).", "rev-vdW-DF2 relaxation of a molecule, and its single points in four functionals, in VASP (2 atoms): 132 s on 16 vCPUs (AMD EPYC)."]}